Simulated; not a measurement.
{"formula": "Tm3B5O12", "space_group": "Pmna", "property": "point defect", "of": {"defect": "Cr on Tm's site", "site_is_one_of": [["Tm", "4e", 0.1323, 0, 0], ["Tm", "8i", 0.1354, -0.0019, 0.3065]]}, "method": {"name": "r²SCAN supercell at one k-point, searched from several starting structures in PBEsol, corrected for its size, and set against HSE06's band edges", "program": "VASP 6.6.1, with our DFT code for the band edges and the permittivity, and pydefect 0.10.1 for the correction", "known_error": "Twenty-nine levels of Ti to Cu, nearly all in tetrahedral semiconductors, were 0.2 eV from measured ones on average, but both in gaps of over 3.5 eV were 0.8 too high; formation energies were 0.5 eV off for Schottky and Frenkel pairs, nearly all in halides, and a like calculation of neutral oxygen vacancies was 0.8 eV off."}, "notes": ["Charges from +3 to −3 were calculated, in a supercell of 160 atoms whose images lie 9.1 Å apart. There, at one mean-value k-point, away from Γ, VASP relaxed 40 defect structures with PBEsol, and then, with r²SCAN, the best at each charge that the defect held. A relaxation stops, often at its first step in the second functional, once it is predicted to gain under 4 meV more in the first or 8 meV in the second, and that gain is counted. One that runs out of steps may have up to 50 meV left. The size correction (after Kumagai and Oba) uses a static permittivity of 9.5 to 9.9 by axis.", "The remaining notes are on the crystal's structure and ground state.", "The measured crystal that matches it was made under high pressure, and may be only metastable at normal pressure.", "Tm is calculated as trivalent, with its 4f electrons held in the core, so their moment and levels are left out. Its PAW file is pslibrary's, regenerated with an added f projector that was set by agreement with VASP.", "The gap in r²SCAN is usually too narrow, but the 4f levels that are left out, above all Pr's and Tb's, can really lie inside a wide gap, and make the real one narrower still."], "caution": "Some of these results are doubtful; see the notes after them.", "structure": {"cell": {"a": 12.738, "b": 4.569, "c": 12.42}, "sites": [["Tm", "4e", 0.1323, 0, 0], ["Tm", "8i", 0.1354, -0.0019, 0.3065], ["B", "4f", 0.3384, 0.5, 0], ["B", "4h", 0, 0.4567, 0.6263], ["B", "4h", 0, 0.4626, 0.8506], ["B", "8i", 0.2019, 0.4678, 0.1509], ["O", "4g", 0.25, 0.3402, 0.25], ["O", "4h", 0, 0.2417, 0.9301], ["O", "4h", 0, 0.2399, 0.3602], ["O", "4h", 0, 0.3034, 0.7386], ["O", "8i", 0.095, 0.3392, 0.1452], ["O", "8i", 0.0959, 0.3346, 0.5743], ["O", "8i", 0.2042, 0.2212, 0.8483], ["O", "8i", 0.2332, 0.3085, 0.4356]], "relaxed_in": "r²SCAN", "starting_structure": "a measured one from the Crystallography Open Database"}, "values": {"stable_charges": null, "transition_levels": null, "formation_energy_with_fermi_level_at_valence_band_top_eV": null, "formation_energy_with_fermi_level_in_mid_gap_eV": null}, "ground_state": {"method": "r²SCAN", "program": "our DFT code", "energy_above_hull_meV_per_atom": 5, "magnetic_order_without_4f_moments": "none"}, "notes_on_the_results": {"notes": ["The band edges are HSE06's, by our DFT code, 7.2 eV apart. Aligned by the mean electrostatic potential, HSE06's valence-band top lies 0.82 eV below r²SCAN's, and its conduction-band bottom 0.38 eV above r²SCAN's, whose gap is 5.97 eV with the supercell's settings. The 4f electrons of Tm are held in the core, so any band edge, level or trapping that they would bring is left out. Unless it is said below, a deep level stays put while those edges move, so its depth changes by that edge's shift.", "The defect's levels aren't settled, since at a charge of +3 and +2 a run didn't finish or didn't settle.", "The study goes on without counting those runs of the defect, so none of the numbers below is settled. That leaves no calculated state at a charge of +3 and +2, though one there may be stable. It may lie far lower, so any formation energy below may be far too high, and any charge beyond those that were calculated is a guess. As the Fermi level rises through the gap, the defect's charge goes from +1 to 0, then −1, then −2. (+1/0) lies 1.18 eV above the valence-band top and 5.99 eV below the conduction-band bottom. (0/−1) lies 3.87 eV above the valence-band top and 3.30 eV below the conduction-band bottom. (−1/−2) lies 6.73 eV above the valence-band top and 0.44 eV below the conduction-band bottom.", "At a charge of +1, with two unpaired electrons and 86% of the atoms' spin on one Cr, it has 6 O at 1.90 to 2.26 Å, where Tm had 8 O at 2.19 to 2.42 Å, and lies 0.3 Å off the site. At a charge of 0, with three unpaired electrons and 96% of the atoms' spin on one Cr, it has 6 O at 1.91 to 2.62 Å, where Tm had 8 O at 2.19 to 2.42 Å, and lies 0.4 Å off the site. At a charge of −1, with four unpaired electrons and 97% of the atoms' spin on one Cr, it has 6 O at 2.02 to 2.59 Å, where Tm had 8 O at 2.19 to 2.42 Å. At a charge of −2, with five unpaired electrons and 94% of the atoms' spin on one Cr, it has 8 O at 2.21 to 2.53 Å, where Tm had 8 O at 2.19 to 2.42 Å.", "Formation energy, not settled: 1.67 eV with the Fermi level in mid-gap (0.49 eV at the valence-band top and −2.07 eV at the conduction-band bottom), under the conditions of growth that favour the defect most, with chemical potentials, counted from the elements at 0 K, of −0.25 eV for Cr and −4.79 eV for Tm, in equilibrium with solid TmB₃O₆ from the Materials Project and solid CrBO₃ from the Materials Project. Where the energy is below zero, the defect would form until it had moved the Fermi level. These energies put the crystal 5 meV per atom above its competing phases of other formulas, which is within the functional's error, so it is taken as level with them, which narrows the chemical potentials' range or fixes them.", "At a charge of −1 the defect can capture a hole from the valence-band top, which frees 3.87 eV. Its luminescence isn't settled, since its levels aren't, so these numbers are only for information. The atoms then move, by 2.5 amu^½ Å in mass-weighted distance, and give 1.13 eV to phonons, so the emission peaks at 2.74 eV. Of that relaxation, 0.31 eV is the correction for the cell's size, mostly for the ions' polarisation beyond it. The motion and its forces are only those within the cell. By the forces that set off that motion, the phonons' mean energy is 81 meV, and so the Huang–Rhys factor is 14. That makes the band 0.71 eV wide at half its height in the cold, and 0.75 eV at 300 K. The two states' parabolas cross 1.7 eV up, which is the classical barrier to capture without light. Any error in HSE06's gap passes into these energies.", "At a charge of +3, +1 and −3 at least one starting structure didn't settle, or rearranged the whole cell, and is left out. It didn't settle on every site, so a lower one may have been missed. Where Cr has a partly filled d or f shell, its levels are less sure, since r²SCAN misplaces such a shell.", "Places off the site weren't searched at a charge of +3, and so small an ion may lie lower at one. Only the nearest neighbours are listed, so longer bonds may be left out."]}, "run_times": {"this_property": ["Our DFT code, r²SCAN single point (80 atoms, 12 k-points): 53 s on 16 vCPUs (Intel Xeon).", "Our DFT code, HSE06 single point with band energies (80 atoms, 8 k-points, bands at 2 k-points): 10 min on 32 vCPUs (Intel Xeon).", "Our DFT code, r²SCAN single point with band energies (80 atoms, 32 k-points, bands at 4 k-points): 40 s on 16 vCPUs (Intel Xeon).", "Our DFT code, r²SCAN DFPT Γ-point phonons, permittivity and Born charges with their ground state (80 atoms, 12 k-points): 76 min on 16 vCPUs (Intel Xeon).", "pydefect, finite-size charge corrections, 35 runs: 2 to 4 s each on 4 vCPUs, summing to 98 s.", "Its runs, timed or not, include those on the perfect crystal, and any on an element, but not those behind its hull of competing phases."]}}